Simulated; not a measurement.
{"series": "A free film of β (C2/m) Ga2O3 with (100) faces, 6 layers of cations thick, in a 2×1 cell, at its crystal's own lattice, with n × (H2O taken up) on each face of the cell", "what_changes": "the number n", "about": "These values are gathered from the members' own records, and the series may have further members that aren't given here. A pair of members is compared in the methods that have both. The methods disagree on it if two put it in opposite orders, each by more than any stated margin, and it's otherwise too close to tell if one is within that margin. Signs are counted likewise. A percentage is null where the mean size is within the margin. Agreement between methods doesn't show that they're right.", "quantities": [{"quantity": "the mean surface energy of its two faces, against free H2O at 0 K, in J/m²", "methods_and_checks": ["Single points, in VASP unless another code is named, on r²SCAN+rVV10 structures that the learned potential PET-MAD searched, at 0 K with static nuclei. One-shot HSE06 is HSE06's energy and levels on r²SCAN+rVV10's orbitals, without self-consistency. r²SCAN+rVV10's adsorption energies of water, with no vibrations, against 10 heats measured on oxides' powders: 39% off on average (our mark is 25%), and 10 are too large in size; the changes between them are 59% off (mark 50%), and 26 of 33 go the right way. This missed our marks. r²SCAN+rVV10's adsorption energies of water and ammonia, with no vibrations, against 6 from thermal desorption off single faces of TiO2 and MgO: 24% off on average (our mark is 25%), and 5 are too large in size; the changes between them are 40% off (mark 50%), and 6 of 6 go the right way. This met our marks. r²SCAN+rVV10's surface energies with water, against 7 measured on powders: 62% off on average (our mark is 25%), and 0 are too large in size; the changes between them are 92% off (mark 50%), and 13 of 17 go the right way. This missed our marks. A search with twice the effort, from another seed, found a lower form, by over 0.02 J/m², in 3 of 34 films with an ending or moved ions that keep their phase. The largest gain was 0.09 J/m², or 8% of their mean surface energy. The records give the forms so found, but a film with no such start may have missed as much."], "members": [{"member": "n = 1", "r²SCAN+rVV10": 0.536, "r²SCAN": 0.374, "PBEsol": 0.293, "LDA": 0.348, "one-shot HSE06": 0.316}, {"member": "n = 2", "note": "The bare film that its change counts from lies on another cut of the crystal, so that change includes rearranging the film from one cut to the other.", "r²SCAN+rVV10": -0.126, "r²SCAN": -0.206, "PBEsol": -0.336, "LDA": -0.518, "one-shot HSE06": -0.163}, {"member": "n = 4", "note": "The bare film that its change counts from lies on another cut of the crystal, so that change includes rearranging the film from one cut to the other. Some of its molecules are on no cation, and its levels depend on how those are turned, so they aren't compared.", "r²SCAN+rVV10": -0.815, "r²SCAN": -0.795, "PBEsol": -0.981, "LDA": -1.456, "one-shot HSE06": -0.647}, {"member": "n = 5", "note": "The bare film that its change counts from lies on another cut of the crystal, so that change includes rearranging the film from one cut to the other. Some of its molecules are on no cation, and its levels depend on how those are turned, so they aren't compared.", "r²SCAN+rVV10": -1.092, "r²SCAN": -1.03, "PBEsol": -1.237, "LDA": -1.83, "one-shot HSE06": -0.841}], "agreement": {"margin": 0.02, "all methods": {"on_each_member's_sign": {"agree": 4, "disagree": 0}, "on_each_pair's_order": {"agree": 6, "disagree": 0}}, "r²SCAN against r²SCAN+rVV10": {"on_each_member's_sign": {"agree": 4, "disagree": 0}, "on_each_pair's_order": {"agree": 6, "disagree": 0}, "mean_difference": -0.04, "mean_absolute_difference_as_percent_of_the_mean_size": 12.6, "mean_absolute_difference_in_changes_between_members_as_percent_of_their_mean_size": 13.9}, "PBEsol against r²SCAN+rVV10": {"on_each_member's_sign": {"agree": 4, "disagree": 0}, "on_each_pair's_order": {"agree": 6, "disagree": 0}, "mean_difference": -0.191, "mean_absolute_difference_as_percent_of_the_mean_size": 29.7, "mean_absolute_difference_in_changes_between_members_as_percent_of_their_mean_size": 6.1}, "LDA against r²SCAN+rVV10": {"on_each_member's_sign": {"agree": 4, "disagree": 0}, "on_each_pair's_order": {"agree": 6, "disagree": 0}, "mean_difference": -0.49, "mean_absolute_difference_as_percent_of_the_mean_size": 76.3, "mean_absolute_difference_in_changes_between_members_as_percent_of_their_mean_size": 34.1}, "one-shot HSE06 against r²SCAN+rVV10": {"on_each_member's_sign": {"agree": 4, "disagree": 0}, "on_each_pair's_order": {"agree": 6, "disagree": 0}, "mean_difference": 0.0405, "mean_absolute_difference_as_percent_of_the_mean_size": 26.3, "mean_absolute_difference_in_changes_between_members_as_percent_of_their_mean_size": 29.0}}}, {"quantity": "the film's energy over the compound's usual crystal, against free H2O at 0 K, in meV per cation", "methods_and_checks": ["Single points, in VASP unless another code is named, on r²SCAN+rVV10 structures that the learned potential PET-MAD searched, at 0 K with static nuclei. One-shot HSE06 is HSE06's energy and levels on r²SCAN+rVV10's orbitals, without self-consistency. r²SCAN+rVV10's adsorption energies of water, with no vibrations, against 10 heats measured on oxides' powders: 39% off on average (our mark is 25%), and 10 are too large in size; the changes between them are 59% off (mark 50%), and 26 of 33 go the right way. This missed our marks. r²SCAN+rVV10's adsorption energies of water and ammonia, with no vibrations, against 6 from thermal desorption off single faces of TiO2 and MgO: 24% off on average (our mark is 25%), and 5 are too large in size; the changes between them are 40% off (mark 50%), and 6 of 6 go the right way. This met our marks. r²SCAN+rVV10's surface energies with water, against 7 measured on powders: 62% off on average (our mark is 25%), and 0 are too large in size; the changes between them are 92% off (mark 50%), and 13 of 17 go the right way. This missed our marks. A search with twice the effort, from another seed, found a lower form, by over 0.02 J/m², in 3 of 34 films with an ending or moved ions that keep their phase. The largest gain was 0.09 J/m², or 8% of their mean surface energy. The records give the forms so found, but a film with no such start may have missed as much."], "members": [{"member": "n = 1", "r²SCAN+rVV10": 98.7, "r²SCAN": 68.7, "PBEsol": 54.0, "LDA": 64.0, "one-shot HSE06": 58.1}, {"member": "n = 2", "note": "The bare film that its change counts from lies on another cut of the crystal, so that change includes rearranging the film from one cut to the other.", "r²SCAN+rVV10": -23.1, "r²SCAN": -37.8, "PBEsol": -61.9, "LDA": -95.3, "one-shot HSE06": -29.9}, {"member": "n = 4", "note": "The bare film that its change counts from lies on another cut of the crystal, so that change includes rearranging the film from one cut to the other. Some of its molecules are on no cation, and its levels depend on how those are turned, so they aren't compared.", "r²SCAN+rVV10": -149.9, "r²SCAN": -146.2, "PBEsol": -180.5, "LDA": -267.8, "one-shot HSE06": -119.0}, {"member": "n = 5", "note": "The bare film that its change counts from lies on another cut of the crystal, so that change includes rearranging the film from one cut to the other. Some of its molecules are on no cation, and its levels depend on how those are turned, so they aren't compared.", "r²SCAN+rVV10": -200.8, "r²SCAN": -189.5, "PBEsol": -227.6, "LDA": -336.7, "one-shot HSE06": -154.7}], "agreement": {"margin": 3.0, "all methods": {"on_each_member's_sign": {"agree": 4, "disagree": 0}, "on_each_pair's_order": {"agree": 6, "disagree": 0}}, "r²SCAN against r²SCAN+rVV10": {"on_each_member's_sign": {"agree": 4, "disagree": 0}, "on_each_pair's_order": {"agree": 6, "disagree": 0}, "mean_difference": -7.42, "mean_absolute_difference_as_percent_of_the_mean_size": 12.6, "mean_absolute_difference_in_changes_between_members_as_percent_of_their_mean_size": 13.9}, "PBEsol against r²SCAN+rVV10": {"on_each_member's_sign": {"agree": 4, "disagree": 0}, "on_each_pair's_order": {"agree": 6, "disagree": 0}, "mean_difference": -35.2, "mean_absolute_difference_as_percent_of_the_mean_size": 29.8, "mean_absolute_difference_in_changes_between_members_as_percent_of_their_mean_size": 6.0}, "LDA against r²SCAN+rVV10": {"on_each_member's_sign": {"agree": 4, "disagree": 0}, "on_each_pair's_order": {"agree": 6, "disagree": 0}, "mean_difference": -90.2, "mean_absolute_difference_as_percent_of_the_mean_size": 76.3, "mean_absolute_difference_in_changes_between_members_as_percent_of_their_mean_size": 34.1}, "one-shot HSE06 against r²SCAN+rVV10": {"on_each_member's_sign": {"agree": 4, "disagree": 0}, "on_each_pair's_order": {"agree": 6, "disagree": 0}, "mean_difference": 7.4, "mean_absolute_difference_as_percent_of_the_mean_size": 26.3, "mean_absolute_difference_in_changes_between_members_as_percent_of_their_mean_size": 29.0}}}, {"quantity": "the film's gap, in eV", "methods_and_checks": ["Single points, in VASP unless another code is named, on r²SCAN+rVV10 structures that the learned potential PET-MAD searched, at 0 K with static nuclei. One-shot HSE06 is HSE06's energy and levels on r²SCAN+rVV10's orbitals, without self-consistency. The crystals' ionisation energies in HSE06, one-shot or self-consistent, against 9 from photoemission on oxides and GaN: 7% off on average (our mark is 10%), and 3 are too large in size; the changes between them are 71% off (mark 50%), and 24 of 27 go the right way. This missed our marks. A search with twice the effort, from another seed, found a lower form, by over 0.02 J/m², in 3 of 34 films with an ending or moved ions that keep their phase. The largest gain was 0.09 J/m², or 8% of their mean surface energy. The records give the forms so found, but a film with no such start may have missed as much. With hydrogen on the faces, the levels depend on which of several nearly tied arrangements is lowest. In 33 of our first 94 watered films with several forms, those within 0.1 eV of each other differed by over 0.5 eV in the vacuum's step, and by up to 1.9 eV, or 30% of an ionisation energy. One-shot gaps are wider than self-consistent ones by 10% in TiO2, 32% in CeO2, and within 5% of them in our other compounds that had both."], "members": [{"member": "n = 1", "r²SCAN+rVV10": 2.97, "one-shot HSE06": 4.13}, {"member": "n = 2", "note": "The bare film that its change counts from lies on another cut of the crystal, so that change includes rearranging the film from one cut to the other.", "r²SCAN+rVV10": 3.23, "one-shot HSE06": 4.39}, {"member": "n = 4", "note": "The bare film that its change counts from lies on another cut of the crystal, so that change includes rearranging the film from one cut to the other. Some of its molecules are on no cation, and its levels depend on how those are turned, so they aren't compared."}, {"member": "n = 5", "note": "The bare film that its change counts from lies on another cut of the crystal, so that change includes rearranging the film from one cut to the other. Some of its molecules are on no cation, and its levels depend on how those are turned, so they aren't compared."}], "agreement": {"margin": 0.05, "one-shot HSE06 against r²SCAN+rVV10": {"on_each_member's_sign": {"agree": 2, "disagree": 0}, "on_each_pair's_order": {"agree": 1, "disagree": 0}, "mean_difference": 1.16, "mean_absolute_difference_as_percent_of_the_mean_size": 37.4, "mean_absolute_difference_in_changes_between_members_as_percent_of_their_mean_size": 0.0}}}, {"quantity": "the crystal's ionisation energy through the film's faces, as their mean, in eV", "methods_and_checks": ["Single points, in VASP unless another code is named, on r²SCAN+rVV10 structures that the learned potential PET-MAD searched, at 0 K with static nuclei. One-shot HSE06 is HSE06's energy and levels on r²SCAN+rVV10's orbitals, without self-consistency. The crystals' ionisation energies in HSE06, one-shot or self-consistent, against 9 from photoemission on oxides and GaN: 7% off on average (our mark is 10%), and 3 are too large in size; the changes between them are 71% off (mark 50%), and 24 of 27 go the right way. This missed our marks. A search with twice the effort, from another seed, found a lower form, by over 0.02 J/m², in 3 of 34 films with an ending or moved ions that keep their phase. The largest gain was 0.09 J/m², or 8% of their mean surface energy. The records give the forms so found, but a film with no such start may have missed as much. With hydrogen on the faces, the levels depend on which of several nearly tied arrangements is lowest. In 33 of our first 94 watered films with several forms, those within 0.1 eV of each other differed by over 0.5 eV in the vacuum's step, and by up to 1.9 eV, or 30% of an ionisation energy. One-shot gaps are wider than self-consistent ones by 10% in TiO2, 32% in CeO2, and within 5% of them in our other compounds that had both."], "members": [{"member": "n = 1", "r²SCAN+rVV10": 6.55, "one-shot HSE06": 7.4}, {"member": "n = 2", "note": "The bare film that its change counts from lies on another cut of the crystal, so that change includes rearranging the film from one cut to the other.", "r²SCAN+rVV10": 7.28, "one-shot HSE06": 8.13}, {"member": "n = 4", "note": "The bare film that its change counts from lies on another cut of the crystal, so that change includes rearranging the film from one cut to the other. Some of its molecules are on no cation, and its levels depend on how those are turned, so they aren't compared."}, {"member": "n = 5", "note": "The bare film that its change counts from lies on another cut of the crystal, so that change includes rearranging the film from one cut to the other. Some of its molecules are on no cation, and its levels depend on how those are turned, so they aren't compared."}], "agreement": {"margin": 0.05, "one-shot HSE06 against r²SCAN+rVV10": {"on_each_member's_sign": {"agree": 2, "disagree": 0}, "on_each_pair's_order": {"agree": 1, "disagree": 0}, "mean_difference": 0.85, "mean_absolute_difference_as_percent_of_the_mean_size": 12.3, "mean_absolute_difference_in_changes_between_members_as_percent_of_their_mean_size": 0.0}}}, {"quantity": "the energy of the change from the bare film, against free H2O at 0 K, in eV for each (H2O taken up)", "methods_and_checks": ["Single points, in VASP unless another code is named, on r²SCAN+rVV10 structures that the learned potential PET-MAD searched, at 0 K with static nuclei. One-shot HSE06 is HSE06's energy and levels on r²SCAN+rVV10's orbitals, without self-consistency. r²SCAN+rVV10's adsorption energies of water, with no vibrations, against 10 heats measured on oxides' powders: 39% off on average (our mark is 25%), and 10 are too large in size; the changes between them are 59% off (mark 50%), and 26 of 33 go the right way. This missed our marks. r²SCAN+rVV10's adsorption energies of water and ammonia, with no vibrations, against 6 from thermal desorption off single faces of TiO2 and MgO: 24% off on average (our mark is 25%), and 5 are too large in size; the changes between them are 40% off (mark 50%), and 6 of 6 go the right way. This met our marks. r²SCAN+rVV10's surface energies with water, against 7 measured on powders: 62% off on average (our mark is 25%), and 0 are too large in size; the changes between them are 92% off (mark 50%), and 13 of 17 go the right way. This missed our marks. A search with twice the effort, from another seed, found a lower form, by over 0.02 J/m², in 3 of 34 films with an ending or moved ions that keep their phase. The largest gain was 0.09 J/m², or 8% of their mean surface energy. The records give the forms so found, but a film with no such start may have missed as much."], "members": [{"member": "n = 1", "r²SCAN+rVV10": -0.777, "r²SCAN": -0.662, "PBEsol": -0.654, "LDA": -0.94, "one-shot HSE06": -0.49}, {"member": "n = 2", "note": "The bare film that its change counts from lies on another cut of the crystal, so that change includes rearranging the film from one cut to the other.", "r²SCAN+rVV10": -1.119, "r²SCAN": -0.97, "PBEsol": -1.022, "LDA": -1.426, "one-shot HSE06": -0.773}, {"member": "n = 4", "note": "The bare film that its change counts from lies on another cut of the crystal, so that change includes rearranging the film from one cut to the other. Some of its molecules are on no cation, and its levels depend on how those are turned, so they aren't compared.", "r²SCAN+rVV10": -0.94, "r²SCAN": -0.81, "PBEsol": -0.867, "LDA": -1.23, "one-shot HSE06": -0.654}, {"member": "n = 5", "note": "The bare film that its change counts from lies on another cut of the crystal, so that change includes rearranging the film from one cut to the other. Some of its molecules are on no cation, and its levels depend on how those are turned, so they aren't compared.", "r²SCAN+rVV10": -0.874, "r²SCAN": -0.752, "PBEsol": -0.806, "LDA": -1.15, "one-shot HSE06": -0.609}], "agreement": {"margin": 0.03, "all methods": {"on_each_member's_sign": {"agree": 4, "disagree": 0}, "on_each_pair's_order": {"agree": 6, "disagree": 0}}, "r²SCAN against r²SCAN+rVV10": {"on_each_member's_sign": {"agree": 4, "disagree": 0}, "on_each_pair's_order": {"agree": 6, "disagree": 0}, "mean_difference": 0.129, "mean_absolute_difference_as_percent_of_the_mean_size": 13.9, "mean_absolute_difference_in_changes_between_members_as_percent_of_their_mean_size": 10.1}, "PBEsol against r²SCAN+rVV10": {"on_each_member's_sign": {"agree": 4, "disagree": 0}, "on_each_pair's_order": {"agree": 6, "disagree": 0}, "mean_difference": 0.0902, "mean_absolute_difference_as_percent_of_the_mean_size": 9.7, "mean_absolute_difference_in_changes_between_members_as_percent_of_their_mean_size": 17.3}, "LDA against r²SCAN+rVV10": {"on_each_member's_sign": {"agree": 4, "disagree": 0}, "on_each_pair's_order": {"agree": 6, "disagree": 0}, "mean_difference": -0.259, "mean_absolute_difference_as_percent_of_the_mean_size": 27.9, "mean_absolute_difference_in_changes_between_members_as_percent_of_their_mean_size": 40.8}, "one-shot HSE06 against r²SCAN+rVV10": {"on_each_member's_sign": {"agree": 4, "disagree": 0}, "on_each_pair's_order": {"agree": 6, "disagree": 0}, "mean_difference": 0.296, "mean_absolute_difference_as_percent_of_the_mean_size": 31.9, "mean_absolute_difference_in_changes_between_members_as_percent_of_their_mean_size": 22.3}}}, {"quantity": "the mean surface stress, in N/m", "methods_and_checks": ["Single points, in VASP unless another code is named, on r²SCAN+rVV10 structures that the learned potential PET-MAD searched, at 0 K with static nuclei. One-shot HSE06 is HSE06's energy and levels on r²SCAN+rVV10's orbitals, without self-consistency. It hasn't been checked against measurements. A search with twice the effort, from another seed, found a lower form, by over 0.02 J/m², in 3 of 34 films with an ending or moved ions that keep their phase. The largest gain was 0.09 J/m², or 8% of their mean surface energy. The records give the forms so found, but a film with no such start may have missed as much."], "members": [{"member": "n = 1", "r²SCAN+rVV10": 2.02}, {"member": "n = 2", "note": "The bare film that its change counts from lies on another cut of the crystal, so that change includes rearranging the film from one cut to the other.", "r²SCAN+rVV10": 0.07}, {"member": "n = 4", "note": "The bare film that its change counts from lies on another cut of the crystal, so that change includes rearranging the film from one cut to the other. Some of its molecules are on no cation, and its levels depend on how those are turned, so they aren't compared.", "r²SCAN+rVV10": 0.26}, {"member": "n = 5", "note": "The bare film that its change counts from lies on another cut of the crystal, so that change includes rearranging the film from one cut to the other. Some of its molecules are on no cation, and its levels depend on how those are turned, so they aren't compared.", "r²SCAN+rVV10": 0.11}]}]}